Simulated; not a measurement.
{"series": "cyclo[C(CH2CH3)(SiI3)CHCHCHCH]* → cyclo[C(CH2CH3)(SiI2)CHCHCHCH]* + I*, on the clean faces of conductors", "what_changes": "the face", "about": "These values are gathered from the members' own records, and the series may have further members that aren't given here. A pair of members is compared in the methods that have both. The methods disagree on it if two put it in opposite orders, each by more than any stated margin, and it's otherwise too close to tell if one is within that margin. Signs are counted likewise. A percentage is null where the mean size is within the margin. Agreement between methods doesn't show that they're right.", "quantities": [{"quantity": "the reaction's energy, in eV", "methods_and_checks": ["Plane-wave PAW DFT. rev-vdW-DF2 made the structures and vibrations, from starts that learned potentials proposed, and r²SCAN+rVV10, optB88-vdW and RPBE are single points on those structures. optB88-vdW is close kin to rev-vdW-DF2, so their agreement shows little, and RPBE has no dispersion, so it binds large fragments too weakly. A star marks what is adsorbed. Each fragment is alone in its cell on a clean face, where a film that grows is crowded and rough. Energies are electronic, with no zero-point energy unless they say so. Against 9 binding energies of H, O and small molecules on Ru, Rh and Ir, derived from measurements, the mean absolute error was 0.33 eV (29% of the mean size) in rev-vdW-DF2, 0.49 (43%) in r²SCAN+rVV10, 0.33 (29%) in optB88-vdW and 0.29 (25%) in RPBE. In rev-vdW-DF2, all of them were too strong. RPBE's error is mostly that of NH₃ and two alkanes, which it binds too weakly or not at all. In rev-vdW-DF2, 7 differences between them of over 0.2 eV (0.61 on average) were 25% off, and 100% had the right sign. So rev-vdW-DF2 missed our pass mark (0.2 eV and 25%, with differences under 50% off and 85% right in sign). Trends between faces are barely tested. No measured case had a halogen, a precursor or a large ligand, or was on Mo or a compound."], "members": [{"member": "CoSi₂(110)", "note": "cyclo[C(CH2CH3)(SiI3)CHCHCHCH]* is taken as it lands from the gas, with no full bond from its Si to the slab. A form with one may be much lower, and may be the one in which it lands on another face.", "rev-vdW-DF2": -1.95, "r²SCAN+rVV10": -2.43, "optB88-vdW": -1.65}, {"member": "CoSi₂(111)", "note": "cyclo[C(CH2CH3)(SiI3)CHCHCHCH]* is taken as it lands from the gas, with no full bond from its Si to the slab. A form with one may be much lower, and may be the one in which it lands on another face.", "rev-vdW-DF2": -1.49, "r²SCAN+rVV10": -1.9, "optB88-vdW": -1.15}, {"member": "CsCl-type RuSi(110)", "note": "cyclo[C(CH2CH3)(SiI3)CHCHCHCH]* is taken as it lands from the gas, with no full bond from its Si to the slab. A form with one may be much lower, and may be the one in which it lands on another face.", "rev-vdW-DF2": -2.1, "r²SCAN+rVV10": -2.17, "optB88-vdW": -1.97}, {"member": "IrSi(011)", "note": "cyclo[C(CH2CH3)(SiI3)CHCHCHCH]* is taken as it lands from the gas, with no full bond from its Si to the slab. A form with one may be much lower, and may be the one in which it lands on another face.", "rev-vdW-DF2": -2.3, "r²SCAN+rVV10": -2.49, "optB88-vdW": -2.14}, {"member": "NiSi(010)", "note": "cyclo[C(CH2CH3)(SiI3)CHCHCHCH]* is taken as it lands from the gas, with no full bond from its Si to the slab. A form with one may be much lower, and may be the one in which it lands on another face. ", "rev-vdW-DF2": -2.0, "r²SCAN+rVV10": -2.17, "optB88-vdW": -1.82}, {"member": "NiSi(111)", "note": "cyclo[C(CH2CH3)(SiI3)CHCHCHCH]* is taken as it lands from the gas, with no full bond from its Si to the slab. A form with one may be much lower, and may be the one in which it lands on another face.", "rev-vdW-DF2": -1.84, "r²SCAN+rVV10": -1.95, "optB88-vdW": -1.79}, {"member": "NiSi₂(111)", "note": "cyclo[C(CH2CH3)(SiI3)CHCHCHCH]* is taken as it lands from the gas, with no full bond from its Si to the slab. A form with one may be much lower, and may be the one in which it lands on another face.", "rev-vdW-DF2": -1.21, "r²SCAN+rVV10": -1.37, "optB88-vdW": -1.18}, {"member": "δ-Ni₂Si(100)", "note": "cyclo[C(CH2CH3)(SiI3)CHCHCHCH]* is taken as it lands from the gas, with no full bond from its Si to the slab. A form with one may be much lower, and may be the one in which it lands on another face.", "rev-vdW-DF2": -2.64, "r²SCAN+rVV10": -2.81, "optB88-vdW": -2.49}]}, {"quantity": "the barrier, as the rise from the reactants to the highest of them, the top and the products, in eV"}]}